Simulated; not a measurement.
{"formula": "Sb8Se3S9", "space_group": "P-1", "property": "point defect", "of": {"defect": "Sn on Sb's site", "site": ["Sb", "2i", 0.1396, 0.8228, 0.5312]}, "method": {"name": "DD-RSH-CAM supercell at one k-point, with the atoms held where r²SCAN+rVV10 left them after a search in PBEsol, and corrected for its size", "program": "VASP 6.6.1, with our DFT code for the band gap and the permittivities, and pydefect 0.10.1 for the correction", "known_error": "Seventeen donors' levels were 0.19 eV from measured ones on average, but the six deeper than 0.1 eV were 0.4 off and the worst 1.7."}, "notes": ["VASP then ran DD-RSH-CAM on four of the defect's structures and on the perfect cell, with the atoms held. Those are the states that were stable in r²SCAN or might become so, and the hybrid hasn't tested any other charge. The valence-band top is the perfect cell's highest level, moved by r²SCAN's step from its k-point to the true top, and the gap of 1.7 eV is DD-RSH-CAM's by our DFT code. These values leave out spin–orbit coupling, which narrows the ground state's gap by 0.04 eV. DD-RSH-CAM's share of exact exchange falls from 100% at short range to 8% at long range, which is the inverse of the crystal's electronic permittivity, and is half way between at 0.4 Å.", "Only the nearest neighbours are listed, so longer bonds may be left out.", "The remaining notes are on the crystal's structure and ground state.", "The gap in r²SCAN+rVV10 is typically 20 to 30% too narrow, by our tests."], "structure": {"cell": {"a": 7.746, "b": 11.295, "c": 12.222, "alpha": 90.31, "beta": 108.35, "gamma": 90}, "sites": [["Sb", "2i", 0.0511, 0.4671, 0.3536], ["Sb", "2i", 0.113, 0.3342, 0.9701], ["Sb", "2i", 0.1396, 0.8228, 0.5312], ["Sb", "2i", 0.2049, 0.96, 0.1508], ["Sb", "2i", 0.3083, 0.0334, 0.8532], ["Sb", "2i", 0.3606, 0.168, 0.473], ["Sb", "2i", 0.3928, 0.6721, 0.0293], ["Sb", "2i", 0.4448, 0.5336, 0.6462], ["Se", "2i", 0.0186, 0.1958, 0.7832], ["Se", "2i", 0.0961, 0.8691, 0.944], ["Se", "2i", 0.2711, 0.3048, 0.2863], ["S", "2i", 0.0633, 0.0613, 0.3783], ["S", "2i", 0.1461, 0.3757, 0.5458], ["S", "2i", 0.187, 0.5591, 0.1204], ["S", "2i", 0.2284, 0.6893, 0.7044], ["S", "2i", 0.3143, 0.4431, 0.8739], ["S", "2i", 0.3492, 0.6203, 0.4515], ["S", "2i", 0.3983, 0.1231, 0.0468], ["S", "2i", 0.4345, 0.9414, 0.6212], ["S", "2i", 0.4776, 0.8063, 0.2051]], "relaxed_in": "r²SCAN+rVV10", "starting_structure": "an ordered model of a disordered alloy, made by putting other elements into a structure from the Materials Project or the Crystallography Open Database and relaxing it with the learned potential PET-OMat"}, "values": {"host_band_gap_eV": 1.66, "stable_charges": [1, -1], "transition_levels": [{"charges": "+1/-1", "above_valence_band_eV": 0.58, "below_conduction_band_eV": 1.08}]}, "ground_state": {"method": "r²SCAN+rVV10", "program": "our DFT code", "energy_above_hull_meV_per_atom": 4, "magnetic_order": "none"}, "notes_on_the_results": {"notes": ["Charges from +1 to −1 were calculated, in a supercell of 80 atoms whose images lie 12.2 Å apart. There, at one mean-value k-point, away from Γ, VASP relaxed nine defect structures with PBEsol, and then, with r²SCAN+rVV10, the best at each charge that the defect held. A relaxation stops, often at its first step in the second functional, once it is predicted to gain under 4 meV more in the first or 8 meV in the second, and that gain is counted. One that runs out of steps may have up to 50 meV left. The size correction (after Kumagai and Oba) uses a static permittivity of 12 to 106 by axis. Of three sites it is on the one that is lowest at a charge of −1, by 0.03 and 0.12 eV in PBEsol. Its other charges were started only there, and on another site its levels may differ. Of the eight sites that Sb has, only three were calculated.", "As the Fermi level rises through the gap, the defect's charge goes from +1 to −1. (+1/−1) lies 0.58 eV above the valence-band top and 1.08 eV below the conduction-band bottom. It takes more than one electron at once (negative U), and there the charge 0 lies 0.12 eV higher.", "Counting from the valence-band top, the study from r²SCAN+rVV10's energies, in HSE06's gap of 1.7 eV, has (+1/−1) at 0.57 eV. That puts (+1/−1) 1.11 eV below HSE06's conduction-band bottom.", "At a charge of −1, it has 6 S at 2.68 to 3.18 Å, where Sb had 6 S at 2.52 to 3.23 Å. At a charge of +1, it has 5 S at 2.41 to 2.64 Å, where Sb had 3 S at 2.52 to 2.57 Å, and lies 0.5 Å off the site."]}, "run_times": {"this_property": ["Our DFT code, r²SCAN DFPT permittivity and Born charges with their ground state (40 atoms, 24 k-points, further k-points of its own for the field's response): 9.4 min on 16 vCPUs (AMD EPYC).", "Our DFT code, RPA@r²SCAN dielectric matrix at one q-point with its ground state (40 atoms, 1 k-point, 4,234 empty bands, 100 eV screening cutoff): 5.0 min on 16 vCPUs (AMD EPYC).", "Our DFT code, DD-RSH-CAM single point (40 atoms, 6 k-points): 4.3 min on 32 vCPUs (AMD EPYC).", "Our DFT code, DD-RSH-CAM's screened stand-in single point with band energies (40 atoms, 6 k-points, bands at 5 k-points): 8.9 min on 32 vCPUs (AMD EPYC).", "Our DFT code, r²SCAN single point, 2 runs (40 atoms): 12 s (12 k-points) and 31 s (45 k-points) on 16 vCPUs (AMD EPYC).", "Our DFT code, r²SCAN single point with band energies, 6 runs (40 atoms): from 18 s (12 k-points, bands at 15 k-points) to 62 s (12 k-points, bands at 69 k-points) on 16 vCPUs (AMD EPYC), summing to 3.8 min.", "Our DFT code, HSE06 single point with band energies (40 atoms, 6 k-points, bands at 5 k-points): 7.8 min on 32 vCPUs (AMD EPYC).", "Our DFT code, r²SCAN DFPT Γ-point phonons, permittivity and Born charges with their ground state (40 atoms, 24 k-points, further k-points of its own for the field's response): 13 min on 16 vCPUs (AMD EPYC).", "Our DFT code, r²SCAN DFPT Γ-point phonons with their ground state (40 atoms, 90 k-points): 33 min on 16 vCPUs (AMD EPYC).", "pydefect, finite-size charge corrections, 17 runs: 2 to 6 s each on 4 vCPUs (AMD EPYC), summing to 63 s.", "Its runs, timed or not, include those on the perfect crystal, and the semilocal search for the defect's structures."]}}